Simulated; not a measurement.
{"formula": "YAu2Sn", "space_group": "P6_3/mmc", "property": "Bader charges", "method": {"name": "r²SCAN, with Bader's analysis of the density", "program": "our DFT code", "known_error": "In our tests on over 100 crystals, our DFT code's and VASP's mean charges of an element differed by 0.01 e in the median, and by about 0.3 e at most, in perchlorates, where our DFT code's match a calculation with all the electrons."}, "notes": ["A Bader charge is not an oxidation state: in a salt it's usually smaller, and in an alloy it also counts how the atoms share the space.", "Our own script averages the atoms' charges, and gives any maximum of the density on a bond between two like atoms of a non-metal or metalloid to those atoms.", "Electrons between the atoms, as in an electride, count as an atom's unless the density has a maximum there.", "The values leave out spin–orbit coupling."], "structure": {"cell": {"a": 4.642, "c": 9.486}, "sites": [["Y", "2c", "1/3", "2/3", 0.25], ["Au", "4f", "1/3", "2/3", 0.6008], ["Sn", "2a", 0, 0, 0]], "relaxed_in": "r²SCAN", "starting_structure": "a calculated one from the Open Quantum Materials Database"}, "values": {"mean_charges_e": {"Y": 1.84, "Au": -1.02, "Sn": 0.21}, "mean_basin_volumes_Å3": {"Y": 15.6, "Au": 24.8, "Sn": 23.4}}, "ground_state": {"method": "r²SCAN", "program": "our DFT code", "energy_above_hull_meV_per_atom": 19, "magnetic_order": "none"}, "run_times": {"this_property": ["Our DFT code, r²SCAN single point with Bader charges (8 atoms, 726 k-points): 16 s on 4 vCPUs (AMD EPYC)."]}}